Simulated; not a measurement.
{"formula": "IrCuGa3", "space_group": "C2/m", "property": "Mössbauer parameters", "of": {"nucleus": "193Ir"}, "method": {"name": "r²SCAN", "program": "dft", "known_error": "These runs use's own PAW data, which differ from the ground state's."}, "notes": ["Spin–orbit coupling is left out, which can move the gradients at and beside Ir. In our tests it moved some heavy elements' by next to nothing, and Bi's in Bi₂Se₃ by over half."], "values": {"sites": {"Ir": {"isomer_shift_mm_per_s": -0.44, "quadrupole_splitting_mm_per_s": 0.93, "Vzz_1e21_V_per_m2": 6.05, "asymmetry": 0.04, "Vzz_axis": "at 59° to its shortest bond (to Ga)"}}}, "structure": {"cell": {"a": 12.254, "b": 4.238, "c": 7.201, "beta": 124.46}, "sites": [["Ir", "4i", 0.1727, 0, 0.3374], ["Cu", "4i", 0.3191, 0, 0.1527], ["Ga", "4i", 0.0718, 0, 0.9083], ["Ga", "4i", 0.2602, 0, 0.7581], ["Ga", "4i", 0.4337, 0, 0.6052]], "relaxed_in": "r²SCAN", "starting_structure": "a calculated one from the Alexandria database"}, "ground_state": {"method": "r²SCAN", "program": "dft", "energy_above_hull_meV_per_atom": 58, "magnetic_order": "none"}, "notes_on_the_results": {"notes": ["The parameters are for atoms at rest. Velocities are for the γ ray of 73 keV. The splitting has the sign of eQVzz, for the ground level's tabulated quadrupole moment Q of +751 mb (Stone, IAEA, INDC(NDS)-0833, 2021).", "By Löwdin's projections in the DFT code, Ir's d orbitals hold 8.16 electrons, and dxy + dx²−y² − (dxz + dyz)/2 − dz² is −0.07, with z along the axis of Vzz. These counts move charge from anions to cations, so they compare only between sites with like neighbours, and to about 0.03 electron. A positive imbalance makes Vzz more positive, but uneven p orbitals, which aren't counted, often outweigh it.", "The isomer shift is against Ir metal, from the density at the nucleus by a straight line that is fitted to the measured shifts of 7 sites. So few sites make the known error itself unsure, and five of them are complex ions, which we calculated in salts of our own choice."]}, "run_times": {"this_property": ["r²SCAN single point with electric field gradients (10 atoms, 2,560 k-points): 2.1 min on 16 vCPUs (Intel Xeon).", "r²SCAN single point with electric field gradients on a coarser k-mesh as a check (10 atoms, 1,215 k-points): 1.9 min on 4 vCPUs (Intel Xeon).", "r²SCAN single point (10 atoms, 576 k-points): 20 s on 16 vCPUs (AMD EPYC).", "Together these used 46 vCPU-minutes."]}}